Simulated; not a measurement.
{"material": "amorphous Ge₃₇Te₃₆Se₂₇", "family": "selector and phase-change alloys", "design": {"base": "Se", "second": "Te", "second_percent": 36, "third": "Ge", "third_percent": 37, "fourth": null, "fourth_percent": 0}, "nominal_atomic_percent": {"Ge": 37.0, "Se": 27.0, "Te": 36.0}, "method": "One cell of this glass, which learned potentials quenched from the melt and DFT then relaxed. One cell's values scatter about the glass's. The melts were cooled under a load, which was chosen to bring six trial glasses near their measured densities. So fast a quench leaves more disorder than a real glass has, and the composition may really crystallise or unmix. VASP then calculated the cells in r²SCAN+rVV10 at one k-point, without spin. A cell counts as relaxed if no force is over 0.15 eV/Å. A learned potential proposes how the ions follow a strain or a field, and directions in which it slides are pinned. That can leave one cell's modulus a fifth too high. The moduli are Voigt's averages, an upper bound. Neighbours are counted within 0.4 Å of the sum of their covalent radii but not across four-membered rings, and their means are over the atoms. The mean bond length averages each kind of bond's median. The formation energy is from the elements' crystals and molecules, whose runs had their own cutoff and k-meshes, with no correction. The electrons' responses are plain r²SCAN's. The spectrum is of independent electrons on a finer mesh, with the empty bands raised by HSE06's shift. Tauc's line is fitted where α is 100,000 to 400,000 per cm. The index is at 1550 nm, from that spectrum alone. The index leaves out the defects' absorption, below the Tauc gap or under 0.25 eV in r²SCAN. A nearly gapless cell's index can be a fifth from the others'.", "check_against_measurements": {"summary": "Against measurements on chalcogenide films and glasses, this method's mean error, and its root-mean-square error in a change, were: density 3% low and 4% (32 cases, and 1 with no value); Young's modulus 14% low and 20% (32 cases); index 7% high and 11% (18 cases); dielectric constant κ 4% high and 24% (8 cases, and 2 with no value); Tauc gap 22% low and 29% (27 cases). Over amorphous materials of all sorts, they were 1% high and 2% for 50 bond lengths, and 1% high and 13% for 53 coordination numbers. Between like materials the Tauc gap did no better than predicting no change. There were too few cases to judge dielectric constant κ. No formation energy or thermal conductivity was compared.", "properties": {"density": {"bar": "met", "least_change_taken_as_resolved": "10%"}, "Young's modulus": {"bar": "missed, with an error in a change of 20%, against a bar of 13% and 44% for predicting no change", "least_change_taken_as_resolved": "22%"}, "refractive index": {"bar": "missed, with an error in a change of 11%, against a bar of 3.5% and 22% for predicting no change", "least_change_taken_as_resolved": "13%"}, "mean bond length": {"bar": "missed, with an error in a change of 2.7% among films, against a bar of 2% and 22% for predicting no change", "least_change_taken_as_resolved": "4%"}, "mean coordination number": {"bar": "missed, with an error in a change of 13% (15% among films), against a bar of 10% and 69% for predicting no change", "least_change_taken_as_resolved": "17%"}}, "failed": {"Tauc gap, between like materials": "an error in a change of 29%, against a bar of 9% and 24% for predicting no change"}}, "atoms_in_the_cell": {"Ge": 37, "Se": 27, "Te": 36}, "density_g_per_cm3": 4.911, "youngs_modulus_gpa": 19.677, "mean_coordination": 2.7, "mean_bond_length_angstrom": 2.554, "formation_energy_ev_per_atom": -0.042, "static_dielectric_constant": 17.25, "refractive_index": 3.506, "tauc_gap_ev": 0.805, "bulk_modulus_gpa": 16.787, "shear_modulus_gpa": 7.541, "electronic_dielectric_constant": 10.568, "hse06_gap_between_levels_at_gamma_ev": 0.971, "failures": [], "structure_from_the_learned_potential": {"cubic_cell_side_angstrom": 14.608, "positions_angstrom": {"Ge": [[0.941, 1.269, 10.514], [6.796, 6.847, 7.486], [9.303, 4.466, 8.556], [4.147, 7.371, 6.05], [13.244, 6.098, 5.749], [11.181, 1.176, 10.273], [8.841, 2.755, 11.897], [12.735, 9.603, 3.416], [9.561, 13.25, 0.265], [13.54, 7.304, 11.591], [13.101, 12.685, 0.949], [0.183, 9.914, 13.334], [7.805, 0.547, 8.646], [5.002, 1.315, 6.669], [3.946, 11.764, 11.578], [13.656, 4.629, 9.007], [10.881, 8.839, 14.6], [3.384, 13.403, 8.96], [8.036, 11.765, 5.945], [0.394, 3.396, 12.881], [9.055, 9.911, 8.354], [1.761, 2.957, 1.39], [7.069, 7.868, 0.119], [4.351, 8.105, 2.518], [6.124, 13.566, 14.085], [1.542, 9.575, 4.914], [2.35, 0.443, 12.899], [8.455, 2.901, 4.673], [10.212, 2.142, 0.52], [6.754, 10.149, 13.683], [12.99, 2.553, 3.048], [0.374, 13.599, 3.455], [7.425, 11.336, 2.277], [11.464, 13.444, 3.943], [10.16, 5.302, 2.182], [1.624, 1.664, 4.994], [11.435, 5.78, 8.8]], "Se": [[6.758, 8.256, 2.475], [11.123, 3.277, 11.627], [11.875, 7.453, 7.153], [11.709, 3.945, 0.627], [8.115, 2.844, 14.171], [2.438, 8.748, 6.921], [10.806, 11.98, 1.912], [11.031, 0.25, 13.872], [0.292, 5.412, 10.914], [2.664, 14.522, 3.877], [6.229, 8.507, 5.898], [4.591, 13.561, 6.94], [8.34, 5.297, 6.532], [5.436, 11.368, 0.665], [5.514, 9.966, 11.685], [7.464, 11.664, 8.269], [4.651, 5.86, 7.808], [14.154, 10.551, 1.773], [6.087, 2.307, 8.512], [2.95, 2.608, 6.722], [0.388, 5.232, 7.107], [1.195, 14.231, 8.66], [8.421, 0.565, 11.086], [3.158, 11.083, 9.441], [1.169, 3.587, 3.629], [7.987, 4.262, 2.685], [3.621, 6.347, 3.962]], "Te": [[13.792, 0.718, 5.26], [3.432, 7.962, 0.119], [13.258, 7.499, 14.182], [4.823, 14.177, 11.003], [0.378, 1.035, 0.288], [11.011, 7.173, 10.915], [7.617, 4.639, 10.583], [2.156, 12.108, 13.415], [3.06, 10.327, 2.959], [0.49, 11.842, 5.697], [9.276, 6.643, 14.198], [13.531, 2.067, 8.902], [11.937, 12.851, 8.867], [7.594, 14.181, 1.668], [0.763, 5.078, 0.368], [3.157, 3.283, 12.563], [5.326, 6.194, 13.811], [12.36, 10.897, 5.71], [9.477, 9.544, 5.749], [8.819, 11.602, 12.96], [4.346, 2.636, 1.193], [11.664, 4.309, 4.659], [9.6, 13.794, 5.821], [9.996, 2.07, 7.884], [14.518, 7.666, 3.937], [10.738, 8.163, 2.625], [6.075, 1.565, 4.331], [10.348, 1.316, 3.043], [0.318, 9.245, 10.703], [13.919, 12.91, 10.84], [3.849, 14.574, 0.581], [11.304, 10.158, 9.667], [12.59, 11.53, 13.008], [2.77, 3.054, 9.822], [5.94, 11.762, 4.442], [7.878, 7.941, 9.583]]}}, "structure_relaxed_by_dft": {"cubic_cell_side_angstrom": 14.71, "positions_angstrom": {"Ge": [[0.784, 1.55, 10.665], [6.929, 6.929, 7.465], [9.483, 4.565, 8.515], [4.224, 7.32, 6.145], [13.358, 6.212, 5.72], [11.391, 1.169, 9.964], [9.037, 2.624, 11.783], [12.936, 9.667, 3.387], [9.637, 13.306, 0.223], [13.631, 7.352, 11.674], [13.121, 12.777, 0.918], [0.104, 9.987, 13.479], [7.948, 0.543, 8.464], [4.952, 1.255, 6.874], [3.968, 11.892, 11.794], [13.763, 4.829, 9.003], [10.957, 8.879, 0.024], [3.352, 13.57, 9.169], [8.238, 12.022, 5.958], [0.169, 3.255, 13.291], [9.216, 10.032, 8.352], [1.826, 2.812, 1.732], [7.046, 7.948, 0.117], [4.343, 8.027, 2.608], [6.109, 13.592, 14.212], [1.577, 9.518, 5.118], [2.411, 0.48, 12.921], [8.302, 3.004, 4.564], [10.266, 2.085, 0.373], [6.738, 10.233, 13.874], [13.243, 3.218, 2.295], [0.324, 13.602, 3.582], [7.504, 11.495, 2.352], [11.683, 13.8, 3.686], [9.918, 5.347, 2.074], [1.562, 1.479, 5.279], [11.561, 5.94, 8.806]], "Se": [[6.746, 8.256, 2.492], [11.339, 3.099, 11.56], [11.98, 7.582, 7.114], [11.592, 4.072, 0.352], [8.177, 2.681, 14.028], [2.527, 8.673, 7.089], [10.835, 12.057, 1.927], [11.124, 0.16, 13.875], [0.175, 5.4, 11.026], [2.624, 14.61, 3.93], [6.243, 8.56, 5.884], [4.51, 13.601, 7.109], [8.492, 5.423, 6.493], [5.454, 11.433, 0.809], [5.513, 10.072, 11.852], [7.688, 11.859, 8.289], [4.858, 5.813, 7.87], [14.318, 10.687, 1.752], [6.087, 2.137, 8.739], [2.869, 2.473, 7.025], [0.414, 5.398, 7.101], [1.146, 14.424, 8.959], [8.636, 0.457, 10.873], [3.084, 11.259, 9.67], [1.146, 3.421, 3.944], [7.765, 4.169, 2.46], [3.669, 6.261, 4.074]], "Te": [[13.912, 0.393, 5.581], [3.34, 7.825, 0.224], [13.347, 7.536, 14.286], [4.896, 14.298, 11.173], [0.404, 1.019, 0.369], [11.121, 7.249, 10.986], [7.871, 4.642, 10.595], [2.213, 12.111, 13.679], [3.169, 10.269, 3.222], [0.517, 11.836, 5.787], [9.241, 6.721, 14.244], [13.695, 2.283, 8.707], [12.096, 12.883, 8.856], [7.664, 14.318, 1.595], [0.481, 4.89, 0.889], [2.946, 3.319, 12.884], [5.333, 6.258, 13.894], [12.491, 10.974, 5.672], [9.555, 9.728, 5.723], [8.792, 11.678, 13.041], [4.404, 2.571, 1.336], [11.914, 4.481, 4.422], [9.955, 13.961, 5.795], [10.078, 2.197, 7.679], [0.012, 7.705, 3.925], [10.972, 8.149, 2.661], [5.876, 1.751, 4.497], [10.408, 1.48, 2.944], [0.354, 9.29, 10.84], [14.005, 13.07, 10.955], [3.794, 14.637, 0.541], [11.442, 10.243, 9.707], [12.627, 11.639, 13.093], [2.786, 3.186, 10.082], [6.084, 12.033, 4.542], [7.966, 8.061, 9.552]]}}, "run_times": ["melt and quench on a learned NEP in LAMMPS, and an anneal on PET-MAD-S 1.6, 6 runs (100 atoms): 1,019 to 1,429 s each on 4 vCPUs (AMD EPYC).", "r²SCAN+rVV10 relaxation in VASP, 6 runs (100 atoms): 693 to 1,814 s each on 16 vCPUs (AMD EPYC, Intel Xeon).", "r²SCAN response to a field in VASP, 4 runs (100 atoms): 1,320 to 3,000 s each on 16 vCPUs (AMD EPYC, Intel Xeon).", "r²SCAN+rVV10 force constants in VASP, 4 runs (100 atoms): 506 to 718 s each on 16 vCPUs (AMD EPYC, Intel Xeon).", "r²SCAN+rVV10 elastic constants in VASP, 6 runs (100 atoms): 818 to 1,379 s each on 16 vCPUs (AMD EPYC, Intel Xeon).", "HSE06 levels in VASP, 4 runs (100 atoms): 234 to 315 s each on 16 vCPUs (AMD EPYC, Intel Xeon).", "r²SCAN optical spectrum in VASP, 4 runs (100 atoms): 400 to 673 s each on 16 vCPUs (AMD EPYC, Intel Xeon)."]}